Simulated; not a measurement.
{"title": "A matched pair for the selective deposition of HfO₂: Hf(MeCp)₂Me(OMe), with no inhibitor, on Pt(111) and on SiO₂", "precursor": "Hf(MeCp)₂Me(OMe) [methoxo(methyl)bis(methylcyclopentadienyl)hafnium]", "series": ["Selective deposition: Hf(MeCp)₂Me(OMe) [methoxo(methyl)bis(methylcyclopentadienyl)hafnium], with no inhibitor, on two surfaces. The first is each member in turn, and the second is amorphous SiO₂ with 4.1 OH per nm²", "Selective deposition: each precursor, with no inhibitor, on two surfaces. The first is bare Pt(111), and the second is amorphous SiO₂ with 4.1 OH per nm²"], "method": "Plane-wave PAW DFT, on periodic slabs. Learned potentials quenched any glass and proposed the poses and paths, and r²SCAN+rVV10 refined the lowest, so it gives the structures, bond lengths and charges. The other functionals' energies are single points on those structures, with hybrids only where the slab has a gap. A lower pose or path may exist, and only a few sorts of first reaction were searched.", "known_errors": "Such calculations failed our test of whether they predict a measured selectivity. A kinetic rule, which we fixed beforehand, turned their energies into a call of growth on one surface, on the other, or with no selectivity. It was right for 22 of 50 published cases (44%), where always saying “no selectivity” is right for 25. Of the 25 selective cases it got 6 and had 3 backwards, and it called 9 of the other 25 selective. Where all the functionals agreed it was right for 19 of 38. On 24 further cases it got 11, as does that same guess. This tests the slabs, the energies and that rule together, and says nothing of any one energy's accuracy. The simpler comparisons of rates that are given here weren't tested themselves, and neither they nor the methods' agreement should be read as a forecast of whether or where a film grows. Each surface is one small, ideal patch, which is taken to stay as it is. A rate is that of the most reactive site that was found, however scarce, so a face with few such sites can seem as reactive as one with many. Steps, grain boundaries, dirt, later reactions, the precursor's decomposition in the gas and the growth of nuclei are left out, so a ratio of first steps' rates isn't a film's selectivity. This method's transition states missed our check against measurements: r²SCAN+rVV10 put 18 of 19, mostly of small molecules on silicon and metals, lower against the gas than experiments do, and was off by 0.38 eV on average (76% of their mean size, or 3.7 decades in a rate at 250 °C), and rev-vdW-DF2 by 0.30 eV (59%). A second check judged r²SCAN+rVV10's mean errors by pass marks that we fixed beforehand. Its measurements are mostly of small molecules, and its desorptions mostly of weakly bound ones, near 200 K. The 55 free-energy barriers to desorption from metals were 22% off, mostly too high, which passes, but is no better than guessing one value for all (rev-vdW-DF2 was 30% off, mostly too low, and misses). Without Au and Ag r²SCAN+rVV10's error is 32%, which would miss. The 31 on bare oxides and graphite were 18% off, which passes (rev-vdW-DF2 was 29% off, and misses). The 20 prefactors of desorption were 1.5 decades off, mostly too high, which only just passes, but is no better than guessing one value for all. The 16 free-energy barriers to a first reaction on metals were 26% off, mostly too low, which misses (rev-vdW-DF2 was 26% off, mostly too low, and misses). The 14 free-energy barriers to a layer's decomposition on metals were 51% off, mostly too high, which misses, and is no better than guessing one value for all (rev-vdW-DF2 was 50% off, and misses). The worst was four times too high, in a perfect layer that left its fragments no free site, and 3 more layers gave no value. The 10 chances that a precursor reacts at a collision were 4.2 decades off, too high in 8, which misses, and is no better than guessing one value for all (rev-vdW-DF2 was 4.0 decades off, too high in 8, and misses). About half of those references are our estimates from the dose that saturates a face, whereas the calculation is for its best site. The 12 chances that H₂ or CH₄ reacts at a collision with a metal were 1.6 decades off, too high in 12, which passes (rev-vdW-DF2 was 1.0 decades off, too high in 10, and passes). The 43 full layers' densities were 27% off, which misses. On metals the outcome was right for 42 of 43 molecules that react on heating, and 18 of 27 that leave whole, which misses. Another 5 of its slowest cases hadn't ended. No rate was checked for a precursor of Mo, Ru or Hf, on a native oxide, or for any precursor on a layer. The SiO₂ slab isn't in its lowest form. The values here count from the slab as it was prepared, unless they say otherwise.", "definitions": "Energies are electronic ones, in eV, with no zero-point term. A binding energy, a top and a reaction energy count from the surface and the molecule apart, and are negative where they lie lower. A reaction's top is its highest saddle, or what stands in for one, and its products may lie higher still. Its barrier is that top above the whole molecule's bound state, as it's given. No barrier was searched between that state and the gas or a path's start, so the desorption barrier is taken as the binding's size. A reaction's values are those of the site where its path was followed, and its product may lie lower at another. A table of the fastest reaction's rates takes each method's own fastest at each temperature. A star marks what is bound to the surface, and ·H a molecule or ligand that has taken up a hydrogen.", "rates": {"about": "Rates are by transition-state theory, from each named method's energies on r²SCAN+rVV10's structures, with a value for each temperature. The spread is the range of the methods' logarithms. rev-vdW-DF2 and optB88-vdW are close kin, so their agreement shows little. Gases are ideal, with their translation, rigid rotation, symmetry number and spin. Calculated vibrations are r²SCAN+rVV10's harmonic ones, of the whole molecule and of the surface's light atoms that it engages. A small imaginary one counts as real, and any under 50 cm⁻¹ is raised to that. Estimated vibrations come from a rule of ours, which turns a gas's rigid motions into soft vibrations and is fitted to calculated ones, so their prefactors are only typical ones. On 919 calculated states, most of them outside that fit, it misses the free energy's thermal part by 12% on average (about 13-fold in a rate at 280 °C), and by far more with bulky ligands, so it's shifted to match a like calculated state where there is one. Every site is taken to cover 0.2 nm², to match the calculated one, to ignore its neighbours and to trap each molecule that strikes it while it's empty. Desorption follows from that by detailed balance. “At once” marks a constant over kT/h, about 10¹³ s⁻¹, where this theory fails and no spread is given. A reaction's rate is how fast an unreacted site is converted for good, if that were its only reaction. A product can fall back until its by-product leaves, or until a further step uses it up, which is assumed to take a second. Only the time that a site spends unreacted is counted, so a rate can exceed that step's. An H atom that splits off an arriving molecule on a metal is assumed not to return. The rate includes the wait for a molecule, so it can't exceed the collisions, and methods that all reach that limit may still differ on the barrier. Tunnelling, other conformers and a weakly bound molecule's free gliding are left out, so the spread isn't the whole error. These are single steps on an ideal face, and not rates of growth.", "celsius": [150, 250, 350], "pressures_Pa": {"precursor": 10}}, "surfaces": {"Pt(111)": {"is": "bare Pt(111)", "work_function_eV": {"r²SCAN+rVV10": 5.82}}, "SiO₂": {"is": "amorphous SiO₂ with 4.1 OH per nm²", "note": "This is one patch of 1.5 nm² of one glass, whose sites differ from each other and from other patches'. It has strained small rings, and hollows about 5 Å deep.", "its_form_here": "These are the values of another form of the surface, 0.02 eV below the prepared one in r²SCAN+rVV10, to which it relaxed once a molecule was taken off.", "slab's_band_edges_from_the_vacuum_eV": {"r²SCAN+rVV10": {"highest_filled": -7.93, "lowest_empty": -1.73}, "HSE06-D3(BJ)": {"highest_filled": -8.87, "lowest_empty": -1.54}}}}, "precursor_on_the_clean_surfaces": {"Pt(111)": {"cell": "1.07 nm², 64 atoms before the gas, 3×3 k-points and 570 eV", "doubts": ["Some of these results are doubtful; see the notes after them."], "whole_molecule": {"held_by": "1 bond between its C and the face's Pt", "shortest_distances_Å": {"its C to the face's Pt": 2.05}, "its_most_stretched_bond": "Hf–C, by 10%", "bader_charge_of_the_bound_molecule_e": 0.49, "binding_energy_eV": {"r²SCAN+rVV10": -2.12, "rev-vdW-DF2": -1.74, "optB88-vdW": -1.9, "spread": "0.38 eV (18%)"}, "vibrations": "calculated", "desorption": {"log10_prefactor_per_second_at_250_C": 19.1, "log10_rate_constant_per_second": {"r²SCAN+rVV10": [-5.1, -0.5, 2.6], "rev-vdW-DF2": [-0.6, 3.2, 5.7], "optB88-vdW": [-2.5, 1.6, 4.4], "spread": [4.5, 3.7, 3.1]}}}, "fastest_reaction_by_r²SCAN+rVV10_at_250_C": {"equation": "Hf(MeCp)₂Me(OMe) → Hf(MeCp)₂(OMe)* + Me*", "doubts": ["Its top is the highest structure on the lowest way through all that DFT's search calculated, and may be no true saddle.", "Some of these results are doubtful; see the notes after them."], "sort": "scission of its Hf–Me bond", "lengths_at_its_top_Å": {"Hf–C, parting": 3.1}, "bader_charge_of_the_gas's_atoms_at_its_end_e": 0.87, "barrier_eV": {"r²SCAN+rVV10": 0.23, "rev-vdW-DF2": 0.32, "optB88-vdW": 0.26, "spread": "0.09 eV (39%)"}, "top_eV": {"r²SCAN+rVV10": -1.89, "rev-vdW-DF2": -1.41, "optB88-vdW": -1.64, "spread": "0.48 eV (25%)"}, "reaction_energy_eV": {"r²SCAN+rVV10": -4.17, "rev-vdW-DF2": -3.37, "optB88-vdW": -3.34, "spread": "0.83 eV (20%)"}, "vibrations": "calculated and estimated", "log10_prefactor_per_second_at_250_C": 13.1, "notes_on_the_results": {"doubts": ["An approximate top stands in for its transition state, so its rate is rough.", "Its reaction energy is that of a lower form of the product, to which no way was calculated."]}}, "log10_rate_of_the_fastest_reaction_per_site_per_second": {"r²SCAN+rVV10": [4.1, 4.1, 4.0], "rev-vdW-DF2": [4.1, 4.1, 4.0], "optB88-vdW": [4.1, 4.1, 4.0], "spread": [0.0, 0.0, 0.0]}, "other_reactions": [{"equation": "Hf(MeCp)₂Me(OMe) → C₁₄H₁₉HfO* + H*, by C–H scission", "r²SCAN+rVV10": {"top_eV": -1.34, "reaction_energy_eV": -2.42}}], "notes_on_the_results": {"doubts": ["The program warned of the electronic state or energy of the bound molecule (unconfirmed nonmagnetic state)."]}}, "SiO₂": {"cell": "1.45 nm², 101 atoms before the gas, 1×1 k-points and 540 eV", "whole_molecule": {"held_by": "1 hydrogen bond between its O and the face's H", "shortest_distances_Å": {"its O to the face's H": 1.56}, "its_most_stretched_bond": "Hf–O, by 4%", "bader_charge_of_the_bound_molecule_e": 0.09, "binding_energy_eV": {"r²SCAN+rVV10": -1.55, "rev-vdW-DF2": -1.45, "optB88-vdW": -1.84, "HSE06-D3(BJ)": -1.7, "ωB97M-V": -1.61, "spread": "0.39 eV (25%)"}, "vibrations": "calculated", "desorption": {"log10_prefactor_per_second_at_250_C": 20.0, "log10_rate_constant_per_second": {"r²SCAN+rVV10": [2.6, 6.0, 8.2], "rev-vdW-DF2": [3.8, 6.9, 9.0], "optB88-vdW": [-0.9, 3.1, 5.8], "HSE06-D3(BJ)": [0.8, 4.5, 6.9], "ωB97M-V": [1.9, 5.4, 7.7], "spread": [4.7, 3.8, 3.2]}}}, "fastest_reaction_by_r²SCAN+rVV10_at_250_C": {"equation": "O–H* + Hf(MeCp)₂Me(OMe) → O–Hf(MeCp)₂(OMe)* + CH₄", "doubts": ["Some of these results are doubtful; see the notes after them."], "sort": "exchange of its Me with the face's O–H", "lengths_at_its_top_Å": {"O–H, parting": 1.29, "Hf–C, parting": 2.41, "H–C, forming": 1.38, "Hf–O, forming": 3.57}, "barrier_eV": {"r²SCAN+rVV10": 0.81, "rev-vdW-DF2": 0.73, "optB88-vdW": 0.78, "HSE06-D3(BJ)": 0.91, "ωB97M-V": 1.0, "spread": "0.27 eV (33%)"}, "top_eV": {"r²SCAN+rVV10": -0.73, "rev-vdW-DF2": -0.72, "optB88-vdW": -1.06, "HSE06-D3(BJ)": -0.8, "ωB97M-V": -0.61, "spread": "0.45 eV (62%)"}, "reaction_energy_with_the_by_product_in_the_gas_eV": {"r²SCAN+rVV10": -2.88, "rev-vdW-DF2": -2.74, "optB88-vdW": -3.15, "HSE06-D3(BJ)": -2.94, "ωB97M-V": -2.95, "spread": "0.41 eV (14%)"}, "desorption_barrier_of_the_by_product_eV": "The products lie under 0.1 eV higher apart than where the path ended, which may be a strained state.", "vibrations": "calculated and estimated", "log10_prefactor_per_second_at_250_C": 12.4, "notes_on_the_results": {"doubts": ["Another proposed path, which might be lower, came to nothing in DFT."]}}, "log10_rate_of_the_fastest_reaction_per_site_per_second": {"r²SCAN+rVV10": [3.4, 3.3, 2.2], "rev-vdW-DF2": [3.9, 3.1, 2.1], "optB88-vdW": [3.7, 4.1, 4.0], "HSE06-D3(BJ)": [2.4, 3.6, 2.7], "ωB97M-V": [2.5, 2.9, 1.7], "spread": [1.5, 1.2, 2.3]}, "other_reactions": [{"equation": "O–H* + Hf(MeCp)₂Me(OMe) → O–Hf(MeCp)₂Me* + MeOH", "r²SCAN+rVV10": {"top_eV": -0.81, "reaction_energy_with_the_by_product_in_the_gas_eV": -1.07}}]}}, "comparison": {"about": "These are calculated steps on ideal slabs, and no forecast of whether or where a film grows, even where the methods agree. A rule that we built on such steps called 22 of 50 published cases of selective deposition rightly (44%), where always saying “no selectivity” gets 25. What follows comes from the same states as the rates above. The precursor's uptake is how often an empty site gains it for at least a second. Where the bound molecule stays that long, every collision is assumed to count, less any that a calculated saddle before that state turns back. Otherwise it's the collisions times the chance of its likeliest reaction that leaves its central atom there. It has a range where a product can fall back or carry that atom off, or where the whole molecule, if it ignored its neighbours, would fill most sites but leaves within a second, as the further step that uses that state up takes a second or no time. Where r²SCAN+rVV10 has a by-product leave within that second, its calculated exit is the further step, and gives no range.", "log10_of_the_precursor's_uptake_on_Pt(111)_over_that_on_SiO₂": {"r²SCAN+rVV10": [0.1, 0.8, 1.8], "rev-vdW-DF2": [0.1, 0.9, 1.9], "optB88-vdW": [0.0, 0.0, 0.1], "spread": [0.1, 0.9, 1.8]}, "at_250_C": "By r²SCAN+rVV10, on Pt(111) the precursor binds by 2.1 eV and stays, and is assumed to be taken up at every collision, which is an upper limit, as any barrier on its way in is left out. On SiO₂ the precursor is taken up by reacting (O–H* + Hf(MeCp)₂Me(OMe) → O–Hf(MeCp)₂(OMe)* + CH₄), at about 10^3 s⁻¹. Its calculated uptake is within tenfold on the two by all 3 methods. It's over 1 s⁻¹ on both by all 3 methods."}, "run_times": {"about": "Measured hours of all the calculations that this pair draws on, most of which other records share. A card is a GPU.", "programs": ["dft", "dft", "PET-MAD-S 1.6.0", "dft-python", "simple-dftd3 1.7"], "r²SCAN+rVV10": {"core_hours": 1723.31}, "rev-vdW-DF2": {"core_hours": 61.23}, "optB88-vdW": {"core_hours": 48.82}, "HSE06-D3(BJ)": {"core_hours": 0.08, "card_hours": 0.05}, "ωB97M-V": {"core_hours": 0.22, "card_hours": 0.12}, "searches, and other runs": {"core_hours": 247.01, "card_hours": 0.09}}}